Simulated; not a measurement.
{"formula": "Cr2Ni6Pt", "space_group": "C2/m", "property": "Bader charges", "method": {"name": "r²SCAN, with Bader's analysis of the density", "program": "our DFT code", "known_error": "In our tests on over 100 crystals, our DFT code's and VASP's mean charges of an element differed by 0.01 e in the median, and by about 0.3 e at most, in perchlorates, where our DFT code's match a calculation with all the electrons."}, "notes": ["Sites are numbered by element in the order of the structure's list, and are given only where an element's atoms differ by 0.05 e or more.", "A Bader charge is not an oxidation state: in a salt it's usually smaller, and in an alloy it also counts how the atoms share the space.", "Our own script averages the atoms' charges, and gives any maximum of the density on a bond between two like atoms of a non-metal or metalloid to those atoms.", "Electrons between the atoms, as in an electride, count as an atom's unless the density has a maximum there.", "The values leave out spin–orbit coupling.", "The remaining notes are on the crystal's structure and ground state.", "r²SCAN puts the magnetic metals Cr, Fe and Co too low in energy beside many of their compounds, so one that has been made can seem unstable, most of all where that element is among its competing phases.", "r²SCAN can give a metal moments that are too large, or that the real one lacks, and can choose the wrong order."], "structure": {"cell": {"a": 8.051, "b": 3.582, "c": 7.6, "beta": 108.75}, "sites": [["Cr", "4i", 0.324, 0, 0.7667], ["Ni", "4i", 0.0026, 0, 0.3409], ["Ni", "4i", 0.3369, 0, 0.4498], ["Ni", "4i", 0.3346, 0, 0.1196], ["Pt", "2a", 0, 0, 0]], "relaxed_in": "r²SCAN", "starting_structure": "a calculated one from the Alexandria database"}, "values": {"mean_charges_e": {"Cr": 0.92, "Ni": -0.15, "Pt": -0.94}, "charges_of_unlike_sites_e": {"Ni1": -0.14, "Ni2": -0.22, "Ni3": -0.09}, "mean_basin_volumes_Å3": {"Cr": 9.6, "Ni": 11.2, "Pt": 17.3}}, "ground_state": {"method": "r²SCAN", "program": "our DFT code", "energy_above_hull_meV_per_atom": 79, "magnetic_order": "antiferromagnetic"}, "run_times": {"this_property": ["Our DFT code, r²SCAN single point with Bader charges (18 atoms, 432 k-points, spin-polarised): 4.5 min on 16 vCPUs (AMD EPYC)."]}}